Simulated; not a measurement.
{"formula": "In2Zr3OF12", "space_group": "R-3m", "property": "electric field gradients and quadrupole couplings", "method": {"name": "r²SCAN", "program": "dft", "known_error": "In our tests on 74 crystals, 83 quadrupole couplings of various elements lay typically 10% from the measured ones, and within 25% four times in five, though small ones can be far off."}, "notes": ["The gradients are for atoms at rest. Vzz is the tensor's principal value of largest size. A coupling is the size of eQVzz/h, for the isotope's tabulated quadrupole moment Q (Stone, IAEA, INDC(NDS)-0833, 2021). A site's number counts its element's sites in the structure's order.", "Spin–orbit coupling is left out, which can move the gradients at and beside In. In our tests it moved some heavy elements' by next to nothing, and Bi's in Bi₂Se₃ by over half.", "The remaining notes are on the crystal's structure and ground state.", "The gap of a halide in r²SCAN is typically 25 to 35% too narrow, by our tests."], "caution": "Some of these results are doubtful; see the notes after them.", "values": {"sites": {"In1": {"Vzz_1e21_V_per_m2": 4.53, "asymmetry": 0.0, "Vzz_axis": "along c", "isotope": "115In", "quadrupole_coupling_size_MHz": 84.6, "highest_NQR_line_MHz": 14.1}, "In2": {"Vzz_1e21_V_per_m2": 1.74, "asymmetry": 0.0, "Vzz_axis": "along c", "isotope": "115In", "quadrupole_coupling_size_MHz": 32.4, "highest_NQR_line_MHz": 5.4}, "In3": {"Vzz_1e21_V_per_m2": -3.56, "asymmetry": 0.0, "Vzz_axis": "along c", "isotope": "115In", "quadrupole_coupling_size_MHz": 66.5, "highest_NQR_line_MHz": 11.1}, "Zr": {"Vzz_1e21_V_per_m2": -5.74, "asymmetry": 0.48, "isotope": "91Zr", "quadrupole_coupling_size_MHz": 24.4, "highest_NQR_line_MHz": 7.04}, "O": {"Vzz_1e21_V_per_m2": 0.131, "asymmetry": 0.0, "isotope": "17O", "quadrupole_coupling_size_MHz": 0.081, "highest_NQR_line_MHz": 0.024}, "F1": {"Vzz_1e21_V_per_m2": 6.12, "asymmetry": 0.46}, "F2": {"Vzz_1e21_V_per_m2": 8.82, "asymmetry": 0.38}, "F3": {"Vzz_1e21_V_per_m2": 4.69, "asymmetry": 0.98}, "F4": {"Vzz_1e21_V_per_m2": -5.67, "asymmetry": 0.9}}}, "structure": {"cell": {"a": 7.725, "c": 29.891}, "sites": [["In", "3a", 0, 0, 0], ["In", "3b", 0, 0, 0.5], ["In", "6c", 0, 0, 0.1453], ["Zr", "18h", 0.151, 0.849, 0.2731], ["O", "6c", 0, 0, 0.2886], ["F", "18f", 0.3509, 0, 0], ["F", "18h", 0.1116, 0.8884, 0.5947], ["F", "18h", 0.1424, 0.8576, 0.2058], ["F", "18h", 0.1657, 0.8343, 0.9253]], "relaxed_in": "r²SCAN", "starting_structure": "a guess, made by putting other elements into another crystal's structure, and relaxing or resizing it with learned potentials"}, "ground_state": {"method": "r²SCAN", "program": "dft", "energy_above_hull_meV_per_atom": 0, "magnetic_order": "none"}, "notes_on_the_results": {"notes": ["By Löwdin's projections, In1's p orbital along the axis of Vzz holds 0.13 electrons, and the two across it 0.21 each on average; In2's p orbital along the axis of Vzz holds 0.16 electrons, and the two across it 0.18 each on average; In3's p orbital along the axis of Vzz holds 0.20 electrons, and the two across it 0.14 each on average. These counts move charge from anions to cations, so they compare only between sites with like neighbours, and to about 0.03 electron. In our tests an imbalance of under 0.2 electron followed the gradient poorly.", "Where the asymmetry is near 1, Vzz's sign and axis say little."]}, "run_times": {"this_property": ["r²SCAN single point with electric field gradients (36 atoms, 108 k-points): 11 s on 16 vCPUs (AMD EPYC).", "r²SCAN single point (36 atoms, 108 k-points): 16 s on 16 vCPUs (AMD EPYC).", "Together these used 7.2 vCPU-minutes."]}}